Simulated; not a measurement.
{"title": "A matched pair for the selective deposition of HfO₂: HfCl₄, with BuPO₃H₂ as the inhibitor, on Cu(111) and on ZrO₂", "precursor": "HfCl₄ [hafnium tetrachloride]", "inhibitor": "BuPO₃H₂ [butylphosphonic acid]", "co-reactant": "H₂O [water]", "series": ["Selective deposition: HfCl₄ [hafnium tetrachloride], after each inhibitor, on two surfaces. The first is bare Cu(111), and the second is hydroxylated monoclinic ZrO₂(-111), with 4.5 bridging OH per nm²", "Selective deposition: HfCl₄ [hafnium tetrachloride], after BuPO₃H₂ [butylphosphonic acid], on two surfaces. The first is bare Cu(111), and the second is each member in turn"], "method": "Plane-wave PAW DFT, on periodic slabs. Learned potentials quenched any glass and proposed the poses and paths, and r²SCAN+rVV10 refined the lowest, so it gives the structures, bond lengths and charges. The other functionals' energies are single points on those structures, with hybrids only where the slab has a gap. A lower pose or path may exist, and only a few sorts of first reaction were searched. On a layer those were up to three sorts at what is left of the surface, and one attack on the inhibitor.", "known_errors": "Such calculations failed our test of whether they predict a measured selectivity. A kinetic rule, which we fixed beforehand, turned their energies into a call of growth on one surface, on the other, or with no selectivity. It was right for 22 of 50 published cases (44%), where always saying “no selectivity” is right for 25. Of the 25 selective cases it got 6 and had 3 backwards, and it called 9 of the other 25 selective. Where all the functionals agreed it was right for 19 of 38. On 24 further cases it got 11, as does that same guess. This tests the slabs, the energies and that rule together, and says nothing of any one energy's accuracy. The simpler comparisons of rates that are given here weren't tested themselves, and neither they nor the methods' agreement should be read as a forecast of whether or where a film grows. Each surface is one small, ideal patch, which is taken to stay as it is. A rate is that of the most reactive site that was found, however scarce, so a face with few such sites can seem as reactive as one with many. Steps, grain boundaries, dirt, later reactions, the precursor's decomposition in the gas and the growth of nuclei are left out, so a ratio of first steps' rates isn't a film's selectivity. This method's transition states missed our check against measurements: r²SCAN+rVV10 put 18 of 19, mostly of small molecules on silicon and metals, lower against the gas than experiments do, and was off by 0.38 eV on average (76% of their mean size, or 3.7 decades in a rate at 250 °C), and rev-vdW-DF2 by 0.30 eV (59%). A second check judged r²SCAN+rVV10's mean errors by pass marks that we fixed beforehand. Its measurements are mostly of small molecules, and its desorptions mostly of weakly bound ones, near 200 K. The 55 free-energy barriers to desorption from metals were 22% off, mostly too high, which passes, but is no better than guessing one value for all (rev-vdW-DF2 was 30% off, mostly too low, and misses). Without Au and Ag r²SCAN+rVV10's error is 32%, which would miss. The 31 on bare oxides and graphite were 18% off, which passes (rev-vdW-DF2 was 29% off, and misses). The 20 prefactors of desorption were 1.5 decades off, mostly too high, which only just passes, but is no better than guessing one value for all. The 16 free-energy barriers to a first reaction on metals were 26% off, mostly too low, which misses (rev-vdW-DF2 was 26% off, mostly too low, and misses). The 14 free-energy barriers to a layer's decomposition on metals were 51% off, mostly too high, which misses, and is no better than guessing one value for all (rev-vdW-DF2 was 50% off, and misses). The worst was four times too high, in a perfect layer that left its fragments no free site, and 3 more layers gave no value. The 10 chances that a precursor reacts at a collision were 4.2 decades off, too high in 8, which misses, and is no better than guessing one value for all (rev-vdW-DF2 was 4.0 decades off, too high in 8, and misses). About half of those references are our estimates from the dose that saturates a face, whereas the calculation is for its best site. The 12 chances that H₂ or CH₄ reacts at a collision with a metal were 1.6 decades off, too high in 12, which passes (rev-vdW-DF2 was 1.0 decades off, too high in 10, and passes). The 43 full layers' densities were 27% off, which misses. On metals the outcome was right for 42 of 43 molecules that react on heating, and 18 of 27 that leave whole, which misses. Another 5 of its slowest cases hadn't ended. No rate was checked for a precursor of Mo, Ru or Hf, on a native oxide, or for any precursor on a layer.", "definitions": "Energies are electronic ones, in eV, with no zero-point term. A binding energy, a top and a reaction energy count from the surface and the molecule apart, and are negative where they lie lower. A reaction's top is its highest saddle, or what stands in for one, and its products may lie higher still. Its barrier is that top above the whole molecule's bound state, as it's given. No barrier was searched between that state and the gas or a path's start, so the desorption barrier is taken as the binding's size. A reaction's values are those of the site where its path was followed, and its product may lie lower at another. A table of the fastest reaction's rates takes each method's own fastest at each temperature. But on a layer each reaction's way in from the gas was followed too, and gives the top where it's the harder step. A layer's loss counts from the intact layer, with any co-reactant apart. It's that of one of the better-held molecules, so a weaker one may go sooner, and the last ones later. A method that has no value for it is given r²SCAN+rVV10's in the fates. Those and the uptakes are a freshly dosed layer's, before any co-reactant. A star marks what is bound to the surface, and ·H a molecule or ligand that has taken up a hydrogen.", "rates": {"about": "Rates are by transition-state theory, from each named method's energies on r²SCAN+rVV10's structures, with a value for each temperature. The spread is the range of the methods' logarithms. rev-vdW-DF2 and optB88-vdW are close kin, so their agreement shows little. Gases are ideal, with their translation, rigid rotation, symmetry number and spin. Calculated vibrations are r²SCAN+rVV10's harmonic ones, of the whole molecule and of the surface's light atoms that it engages. A small imaginary one counts as real, and any under 50 cm⁻¹ is raised to that. Vibrations from the clean face are r²SCAN+rVV10's harmonic ones for the same sort of state without the inhibitor, so they leave out any entropy that crowding takes. Estimated vibrations come from a rule of ours, which turns a gas's rigid motions into soft vibrations and is fitted to calculated ones, so their prefactors are only typical ones. On 919 calculated states, most of them outside that fit, it misses the free energy's thermal part by 12% on average (about 13-fold in a rate at 280 °C), and by far more with bulky ligands, so it's shifted to match a like calculated state where there is one. Every site is taken to cover 0.2 nm², to match the calculated one, to ignore its neighbours and to trap each molecule that strikes it while it's empty. Desorption follows from that by detailed balance. “At once” marks a constant over kT/h, about 10¹³ s⁻¹, where this theory fails and no spread is given. A reaction's rate is how fast an unreacted site is converted for good, if that were its only reaction. A product can fall back until its by-product leaves, or until a further step uses it up, which is assumed to take a second. Only the time that a site spends unreacted is counted, so a rate can exceed that step's. A reaction with no barrier, whose product lies below the bound molecule, is taken straight from the gas, with no wait as that molecule, so its rate is an upper limit. A layer's group that leaves as a molecule counts as lost only once it's in the gas. An H atom that splits off an arriving molecule on a metal is assumed not to return. The rate includes the wait for a molecule, so it can't exceed the collisions, and methods that all reach that limit may still differ on the barrier. Tunnelling, other conformers and a weakly bound molecule's free gliding are left out, so the spread isn't the whole error. These are single steps on an ideal face, and not rates of growth.", "celsius": [150, 250, 350], "pressures_Pa": {"precursor": 10, "inhibitor": 100, "co-reactant": 100}}, "surfaces": {"Cu(111)": {"is": "bare Cu(111)", "work_function_eV": {"r²SCAN+rVV10": 4.93}}, "ZrO₂": {"is": "hydroxylated monoclinic ZrO₂(-111), with 4.5 bridging OH per nm²", "note": "Every OH bridges two Zr, whereas half of those on the like face of HfO₂ are terminal, so the two differ in their sites as well as their cation.", "slab's_band_edges_from_the_vacuum_eV": {"r²SCAN+rVV10": {"highest_filled": -6.52, "lowest_empty": -2.09}, "HSE06-D3(BJ)": {"highest_filled": -7.22, "lowest_empty": -1.67}}}}, "precursor_on_the_clean_surfaces": {"Cu(111)": {"cell": "0.88 nm², 64 atoms before the gas, 4×4 k-points and 510 eV", "whole_molecule": {"held_by": "4 bonds between its Hf and the face's Cu and 3 bonds between its Cl and the face's Cu", "shortest_distances_Å": {"its Hf to the face's Cu": 2.51, "its Cl to the face's Cu": 2.43}, "its_most_stretched_bond": "Hf–Cl, by 8%", "bader_charge_of_the_bound_molecule_e": -0.3, "binding_energy_eV": {"r²SCAN+rVV10": -1.24, "rev-vdW-DF2": -0.72, "optB88-vdW": -0.78, "spread": "0.52 eV (42%)"}, "vibrations": "calculated", "desorption": {"log10_prefactor_per_second_at_250_C": 16.5, "log10_rate_constant_per_second": {"r²SCAN+rVV10": [3.0, 5.6, 7.4], "rev-vdW-DF2": [9.2, 10.6, 11.6], "optB88-vdW": [8.5, 10.1, 11.1], "spread": [6.2, 5.0, 4.2]}}}, "fastest_reaction_by_r²SCAN+rVV10_at_250_C": {"equation": "HfCl₄ → HfCl₃* + Cl*", "doubts": ["Some of these results are doubtful; see the notes after them."], "sort": "scission of its Hf–Cl bond", "lengths_at_its_top_Å": {"Hf–Cl, parting": 2.95}, "bader_charge_of_the_gas's_atoms_at_its_end_e": -0.21, "vibrations": "calculated", "log10_prefactor_per_second_at_250_C": 12.8, "notes_on_the_results": {"doubts": ["By r²SCAN+rVV10 at 250 °C its product mostly falls back, so its rate rests on the assumed further step, and would be higher if that is quicker, as when its parts move apart on the metal or one of them desorbs."]}}}, "ZrO₂": {"doubts": ["Some of these results are doubtful; see the notes after them."], "whole_molecule": {"held_by": "2 bonds between its Hf and the face's O, 2 bonds between its Cl and the face's Zr and 1 hydrogen bond between its Cl and the face's H", "shortest_distances_Å": {"its Hf to the face's O": 2.09, "its Cl to the face's Zr": 2.78, "its Cl to the face's H": 2.09}, "its_most_stretched_bond": "Hf–Cl, by 11%", "bader_charge_of_the_bound_molecule_e": -0.18, "binding_energy_eV": {"r²SCAN+rVV10": -3.46, "rev-vdW-DF2": -2.94, "optB88-vdW": -3.14, "HSE06-D3(BJ)": -3.88, "ωB97M-V": -3.7, "spread": "0.94 eV (27%)"}, "vibrations": "calculated", "desorption": {"log10_prefactor_per_second_at_250_C": 17.4, "log10_rate_constant_per_second": {"r²SCAN+rVV10": [-22.8, -15.1, -9.9], "rev-vdW-DF2": [-16.5, -10.0, -5.6], "optB88-vdW": [-18.9, -12.0, -7.3], "HSE06-D3(BJ)": [-27.7, -19.1], "ωB97M-V": [-25.6, -17.3, -11.8]}}}, "fastest_reaction_by_r²SCAN+rVV10_at_250_C": {"equation": "O–H* + HfCl₄ → O–HfCl₃* + HCl", "doubts": ["Some of these results are doubtful; see the notes after them."], "sort": "exchange of its Cl with the face's O–H", "lengths_at_its_top_Å": {"O–H, parting": 1.11, "H–Cl, forming": 1.68, "Hf–O, forming": 1.95}, "reaction_energy_with_the_by_product_in_the_gas_eV": {"r²SCAN+rVV10": -1.85, "rev-vdW-DF2": -1.54, "optB88-vdW": -1.66, "HSE06-D3(BJ)": -2.25, "ωB97M-V": -2.0, "spread": "0.71 eV (38%)"}, "desorption_barrier_of_the_by_product_eV": {"r²SCAN+rVV10": 0.56, "rev-vdW-DF2": 0.51, "optB88-vdW": 0.56, "HSE06-D3(BJ)": 0.61, "ωB97M-V": 0.51, "spread": "0.10 eV (18%)"}, "vibrations": "calculated and estimated", "notes_on_the_results": {"doubts": ["A stretch of its way has no located saddle, and a higher one may lie there.", "Its top has no imaginary vibration among the atoms that were moved, so it's very flat, or needs more of the face to move.", "One of its bonds parts where no saddle was located, so its saddle is that of another stage.", "Its saddle is very loose, or another motion's."]}}, "other_reactions": [{"equation": "HfCl₄ → HfCl₃* + Cl*", "doubts": ["Some of these results are doubtful; see the notes after them."], "notes_on_the_results": {"doubts": ["At 250 °C its product mostly falls back.", "Its product is only a shoulder just past the saddle, and no settled form of it was found.", "Its top has no imaginary vibration among the atoms that were moved, so it's very flat, or needs more of the face to move.", "Its saddle is very loose, or another motion's."]}}], "notes_on_the_results": {"doubts": ["The face has rearranged under the bound molecule, in that 1 of its Zr–O bonds parted. The binding includes that, and no barrier to it was searched for."]}}}, "inhibitor_on_the_clean_surfaces": {"Cu(111)": {"cell": "1.48 nm², 108 atoms before the gas, 3×3 k-points and 540 eV", "whole_molecule": {"held_by": "1 bond between its O and the face's Cu", "shortest_distances_Å": {"its O to the face's Cu": 2.03}, "bader_charge_of_the_bound_molecule_e": -0.06, "binding_energy_eV": {"r²SCAN+rVV10": -1.35, "rev-vdW-DF2": -1.03, "optB88-vdW": -1.18, "spread": "0.32 eV (24%)"}, "vibrations": "calculated", "desorption": {"log10_prefactor_per_second_at_250_C": 18.6, "log10_rate_constant_per_second": {"r²SCAN+rVV10": [3.2, 6.1, 8.1], "rev-vdW-DF2": [7.0, 9.2], "optB88-vdW": [5.2, 7.8, 9.5]}}}, "fastest_reaction_by_r²SCAN+rVV10_at_250_C": {"equation": "BuPO₃H₂ → O₂P(OH)Bu* + H*, by O–H scission", "doubts": ["Some of these results are doubtful; see the notes after them."], "sort": "scission of its O–H bond", "lengths_at_its_top_Å": {"O–H, parting": 1.41}, "bader_charge_of_the_gas's_atoms_at_its_end_e": -0.98, "vibrations": "calculated", "log10_prefactor_per_second_at_250_C": 13.1, "notes_on_the_results": {"doubts": ["By r²SCAN+rVV10 at 250 °C its H could return within a second, so its rate holds only if that H is carried off.", "Its reaction energy is that of a lower form of the product, to which no way was calculated."]}}, "other_reactions": [{"equation": "BuPO₃H₂ → C₄H₁₀O₃P* + H*, by C–H scission", "doubts": ["Some of these results are doubtful; see the notes after them."], "notes_on_the_results": {"doubts": ["Its reaction energy is that of a lower form of the product, to which no way was calculated."]}}]}, "ZrO₂": {"doubts": ["Some of these results are doubtful; see the notes after them."], "whole_molecule": {"held_by": "1 bond between its O and the face's Zr and 2 hydrogen bonds between its H and the face's O", "shortest_distances_Å": {"its O to the face's Zr": 2.14, "its H to the face's O": 1.39}, "its_most_stretched_bond": "O–H, by 12%", "bader_charge_of_the_bound_molecule_e": -0.06, "binding_energy_eV": {"r²SCAN+rVV10": -2.47, "rev-vdW-DF2": -2.23, "optB88-vdW": -2.44, "HSE06-D3(BJ)": -2.69, "ωB97M-V": -2.45, "spread": "0.46 eV (19%)"}, "vibrations": "calculated", "desorption": {"log10_prefactor_per_second_at_250_C": 20.4, "log10_rate_constant_per_second": {"r²SCAN+rVV10": [-8.8, -3.2, 0.6], "rev-vdW-DF2": [-5.9, -0.9], "optB88-vdW": [-8.4, -2.9, 0.9], "HSE06-D3(BJ)": [-11.5, -5.4, -1.2], "ωB97M-V": [-8.5, -3.0, 0.8]}}}, "fastest_reaction_by_r²SCAN+rVV10_at_250_C": {"equation": "OH* + BuPO₃H₂ → O₂P(OH)Bu* + H₂O", "doubts": ["Some of these results are doubtful; see the notes after them."], "sort": "condensation of its O–H with the face's O–H group", "reaction_energy_with_the_by_product_in_the_gas_eV": {"r²SCAN+rVV10": -1.51, "rev-vdW-DF2": -1.35, "optB88-vdW": -1.53, "HSE06-D3(BJ)": -1.77, "ωB97M-V": -1.6, "spread": "0.42 eV (28%)"}, "the_same_with_the_product_settled_to_a_lower_form_which_the_rates_do_not_use_eV": {"r²SCAN+rVV10": -1.85, "rev-vdW-DF2": -1.64, "optB88-vdW": -1.81, "HSE06-D3(BJ)": -2.11, "ωB97M-V": -1.98, "spread": "0.47 eV (25%)"}, "desorption_barrier_of_the_by_product_eV": {"r²SCAN+rVV10": 1.4, "rev-vdW-DF2": 1.22, "optB88-vdW": 1.26, "HSE06-D3(BJ)": 1.32, "ωB97M-V": 1.37, "spread": "0.18 eV (13%)"}, "vibrations": "calculated and estimated", "notes_on_the_results": {"doubts": ["No barrier was found on the path to its product, so its rate is an upper limit."]}}, "other_reactions": [{"equation": "BuPO₃H₂ → O₂P(OH)Bu* + H*, by O–H scission", "doubts": ["Some of these results are doubtful; see the notes after them."], "notes_on_the_results": {"doubts": ["At 250 °C its product mostly falls back.", "Another proposed path, which might be lower, came to nothing in DFT.", "Its product is only a shoulder just past the saddle, and no settled form of it was found."]}}], "notes_on_the_results": {"doubts": ["The face has rearranged under the bound molecule, in that 1 of its Zr–O bonds parted. The binding includes that, and no barrier to it was searched for."]}}}, "inhibitor_layers": {"Cu(111)": {"form": "a layer of PC₄H₁₀O₃ from BuPO₃H₂, held by O–Cu bonds (BuPO₃H₂ → PC₄H₁₀O₃* + ½ H₂)", "molecules_in_the_cell": 8, "molecules_per_nm2": 5.4, "height_Å": 8.6, "bonds_to_the_face": {"O–Cu": {"for_each_molecule": 2.2, "mean_Å": 2.08}}, "share_of_the_face_hidden_from_above": 1.0, "widest_opening_from_above_Å": 0.0, "widest_opening_with_one_missing_Å": 1.6, "loss_by_heat": {"equation": "C₄H₁₀O₃P* → C₄H₁₀O₂P* + O*", "doubts": ["An acid's layer on a metal may also decompose by C–H scission, which wasn't searched, and so may go far sooner than this.", "Some of these results are doubtful; see the notes after them."], "reaction_energy_eV": {"r²SCAN+rVV10": 2.04, "rev-vdW-DF2": 2.04, "optB88-vdW": 2.11, "spread": "0.07 eV (3%)"}, "vibrations": "calculated and estimated", "log10_rate_of_crossing_its_top_per_molecule_per_second": {"r²SCAN+rVV10": [-14.3, -9.1, -5.5], "rev-vdW-DF2": [-13.3, -8.2, -4.8], "optB88-vdW": [-14.3, -9.1, -5.5], "spread": [1.0, 0.9, 0.7]}, "notes_on_the_results": {"doubts": ["By r²SCAN+rVV10 at 250 °C its product mostly falls back, so its rate of crossing is an upper limit on its decomposing by this path.", "In C₄H₁₀O₃P* → C₄H₁₀O₂P* + O* nothing was followed to the gas. Its products lie where the path ended, which may be far above their lowest places. So the molecule may decompose nearly as fast as it crosses that top.", "At the top of C₄H₁₀O₃P* → C₄H₉* + HO₃P* one of the face's Cu atoms is pulled 2.8 Å out of it. The top's energy includes that, so it isn't the reaction's on a flat face."]}}, "loss_by_H₂O": {"equation": "C₄H₁₀O₃P* + H₂O → BuPO₃H₂ + OH*", "doubts": ["Some of these results are doubtful; see the notes after them."], "note": "In r²SCAN+rVV10 its top is crossed far faster than this, and the rate is set by the escape of what leaves.", "reaction_energy_with_the_by_product_adsorbed_eV": {"r²SCAN+rVV10": 0.1, "rev-vdW-DF2": 0.28, "optB88-vdW": 0.27, "spread": "0.18 eV (180%)"}, "reaction_energy_with_the_by_product_in_the_gas_eV": {"r²SCAN+rVV10": 1.71, "rev-vdW-DF2": 1.5, "optB88-vdW": 1.9, "spread": "0.40 eV (23%)"}, "vibrations": "calculated", "log10_rate_per_molecule_per_second": {"r²SCAN+rVV10": [-10.0, -6.2, -3.6], "rev-vdW-DF2": [-7.6, -5.1, -3.9], "optB88-vdW": [-12.3, -8.0, -5.1], "spread": [4.7, 2.9, 1.5]}, "notes_on_the_results": {"doubts": ["This is of H₂O's binding. The face has rearranged under the bound molecule, in that 2 of its Cu–O bonds parted. The binding includes that, and no barrier to it was searched for.", "The layer is crowded, in that its weakest molecule gains 0.6 eV less than a lone one in r²SCAN+rVV10. Any one molecule's loss can relieve that, so a fast loss may only thin the layer."]}}}, "ZrO₂": {"form": "a layer of PC₄H₁₀O₃ from BuPO₃H₂, held by O–Zr bonds, in place of some of the face's OH (BuPO₃H₂ + OH* → PC₄H₁₀O₃* + H₂O)", "height_Å": 6.8, "bonds_to_the_face": {"O–Zr": {"mean_Å": 2.25}, "P–Zr": {"for_each_molecule": 0.2, "mean_Å": 2.89}}, "hydrogen_bonds": {"the face's O–H to its O": {"for_each_molecule": 0.2, "mean_Å": 2.28}}, "share_of_the_face_hidden_from_above": 0.98, "widest_opening_from_above_Å": 0.8, "widest_opening_with_one_missing_Å": 1.2, "face's_protons_left_in_the_cell": {"O–H": 1}, "loss_by_H₂O": {"equation": "C₄H₁₀O₃P* + H₂O → BuPO₃H₂ + OH*", "doubts": ["Some of these results are doubtful; see the notes after them."], "note": "In r²SCAN+rVV10 its top is crossed far faster than this, and the rate is set by the escape of what leaves.", "reaction_energy_with_the_by_product_adsorbed_eV": {"rev-vdW-DF2": 0.35, "HSE06-D3(BJ)": 0.46, "ωB97M-V": 0.44}, "reaction_energy_with_the_by_product_in_the_gas_eV": {"r²SCAN+rVV10": 1.9, "rev-vdW-DF2": 1.66, "optB88-vdW": 1.95, "HSE06-D3(BJ)": 2.12, "ωB97M-V": 2.06, "spread": "0.46 eV (24%)"}, "vibrations": "calculated", "log10_rate_per_molecule_per_second": {"rev-vdW-DF2": [-9.0, -5.3, -2.7], "optB88-vdW": [-12.5, -8.0, -5.0], "HSE06-D3(BJ)": [-14.5, -9.7, -6.4], "ωB97M-V": [-13.8, -9.1, -5.9]}, "notes_on_the_results": {"doubts": ["A stretch of its way has no located saddle, and a higher one may lie there."]}}}}, "precursor_on_a_full_layer": {"Cu(111)": {"cell": "1.48 nm², with 252 atoms in the slab and its layer, 2×2 k-points and a cutoff of 540 eV", "whole_molecule": {"held_by": "no bond or hydrogen bond, going by distances", "shortest_distances_Å": {"its Hf to an inhibitor's H": 2.98}, "height_of_its_Hf_above_the_undisturbed_layer's_highest_heavy_atom_Å": 3.2, "bader_charge_of_the_bound_molecule_e": 0.0, "binding_energy_eV": {"r²SCAN+rVV10": -0.32, "rev-vdW-DF2": -0.27}, "vibrations": "estimated", "desorption": {"log10_rate_constant_per_second": {"r²SCAN+rVV10": ["at once", "at once", "at once"], "rev-vdW-DF2": ["at once", "at once", "at once"], "optB88-vdW": [12.7, "at once", "at once"]}}}}, "ZrO₂": {"doubts": ["Some of these results are doubtful; see the notes after them."], "not_searched": ["The clean face's reaction HfCl₄ → HfCl₃* + Cl* wasn't searched here."], "whole_molecule": {"held_by": "bonding of its Hf to an inhibitor's O", "shortest_distances_Å": {"its Hf to an inhibitor's O": 2.09}, "height_of_its_Hf_above_the_undisturbed_layer's_highest_heavy_atom_Å": -1.4, "bader_charge_of_the_bound_molecule_e": -0.1, "binding_energy_eV": {"r²SCAN+rVV10": -1.32, "rev-vdW-DF2": -0.96, "optB88-vdW": -1.28, "HSE06-D3(BJ)": -1.42, "ωB97M-V": -1.59, "spread": "0.63 eV (48%)"}, "vibrations": "estimated", "desorption": {"log10_prefactor_per_second_at_250_C": 17.3, "log10_rate_constant_per_second": {"r²SCAN+rVV10": [1.6, 4.7, 6.7], "rev-vdW-DF2": [5.9, 8.1, 9.5], "optB88-vdW": [5.0, 7.0], "HSE06-D3(BJ)": [0.4, 3.7, 5.8], "ωB97M-V": [-1.6, 2.0, 4.5]}}}, "fastest_reaction_by_r²SCAN+rVV10_at_250_C": {"equation": "[C₄H₁₀O₃P]H* + HfCl₄ → [C₄H₁₀O₃P]HfCl₃* + HCl, where the inhibitor's group is in square brackets", "doubts": ["Some of these results are doubtful; see the notes after them."], "sort": "an attack at the inhibitor's own O–H", "lengths_at_its_top_Å": {"O–H, parting": 1.42, "H–Cl, forming": 1.45, "Hf–O, forming": 2.06}, "reaction_energy_with_the_by_product_in_the_gas_eV": {"rev-vdW-DF2": 0.57, "optB88-vdW": 0.35, "HSE06-D3(BJ)": 0.3, "ωB97M-V": 0.26}, "vibrations": "calculated and estimated", "log10_prefactor_per_second_at_250_C": 13.1, "notes_on_the_results": {"doubts": ["Its saddle wasn't followed down to the reactants and the products.", "Its product's acid group has another O that could also bond to the Hf. That chelate wasn't searched for, and may be lower.", "In the learned potential its products didn't keep the equation's bonds while they lay together on the surface, so only their energy apart is given.", "The search met a form of the layer that lies 0.27 eV below the one that it was given, and its energies count from that.", "Other bonds changed too, or an inhibitor was pushed up, and the energies include that."]}}, "notes_on_the_results": {"doubts": ["A proton of the surface has already moved in the bound state, from which no path was searched, so a barrier from it is an upper limit, and a rate that waits on it a lower one.", "The search met a form of the layer that lies 0.27 eV below the one that it was given, and its energies count from that.", "Other bonds changed too, or an inhibitor was pushed up, and the energies include that."]}}}, "precursor_on_a_layer_with_one_molecule_missing": {"Cu(111)": {"cell": "1.48 nm², with 234 atoms in the slab and its layer, 2×2 k-points and a cutoff of 540 eV", "not_searched": ["The products of an attack at the O that anchors the inhibitor, with a ligand going to the face's Cu didn't keep their bonds as DFT relaxed them."], "whole_molecule": {"held_by": "no bond or hydrogen bond, going by distances", "shortest_distances_Å": {"its Hf to an inhibitor's H": 3.22}, "height_of_its_Hf_above_the_undisturbed_layer's_highest_heavy_atom_Å": 1.3, "bader_charge_of_the_bound_molecule_e": 0.01, "binding_energy_eV": {"r²SCAN+rVV10": -0.49, "rev-vdW-DF2": -0.41, "optB88-vdW": -0.65, "spread": "0.24 eV (49%)"}, "vibrations": "estimated", "desorption": {"log10_prefactor_per_second_at_250_C": 16.5, "log10_rate_constant_per_second": {"r²SCAN+rVV10": [12.0, 12.9, "at once"], "rev-vdW-DF2": ["at once", "at once", "at once"], "optB88-vdW": [10.1, 11.3, 12.2]}}}, "notes_on_the_results": {"doubts": ["The search met a form of the layer that lies 0.76 eV below the one that it was given, and its energies count from that.", "The search took the layer to a still lower form. Relaxed alone in r²SCAN+rVV10, it lies 0.07 eV lower for the bound precursor, and that energy counts from it. No barrier to the layer's change was calculated."]}}}, "comparison": {"about": "These are calculated steps on ideal slabs, and no forecast of whether or where a film grows, even where the methods agree. A rule that we built on such steps called 22 of 50 published cases of selective deposition rightly (44%), where always saying “no selectivity” gets 25. What follows comes from the same states as the rates above. The precursor's uptake is how often an empty site gains it for at least a second. Where the bound molecule stays that long, every collision is assumed to count, less any that a calculated saddle before that state turns back. Otherwise it's the collisions times the chance of its likeliest reaction that leaves its central atom there. It has a range where a product can fall back or carry that atom off, or where the whole molecule, if it ignored its neighbours, would fill most sites but leaves within a second, as the further step that uses that state up takes a second or no time. Where r²SCAN+rVV10 has a by-product leave within that second, its calculated exit is the further step, and gives no range. By our own criterion the inhibitor stays where a lone molecule takes the layer's form within 100 s at 100 Pa, and then can't return to the gas within a second. A form that loses an H to a metal, or an acidic one to a bare metallic nitride's N or a metal's adsorbed O (whose hop to the metal is assumed), stays instead unless it's over 0.2 eV uphill in free energy, with that H adsorbed or gone as H₂ at 0.1 Pa, and always where we lack the H's energy. The layer is then taken to be complete, unless heat removes one of its molecules, or takes one over the top of a scission on a metal (other than a β hydrogen's), within a second, which may only thin it, and the precursor then has no rate. Nor has it where a form that wouldn't last crosses such a top, or loses one of two fragments other than H, sooner than it returns to the gas. Otherwise, where no form stays the surface is taken to be clean, though a few molecules may still break there, and where only another form does, whose layer wasn't calculated, the precursor has no rate. A layer is full by our own cut-off on what a further molecule gains, and a missing molecule's site is as it was before the inhibitor came. Further bonds, cross-links and reactions of a molecule's leftover ligands are left out, and only a few sorts of loss were searched. A form that has given off a by-product is assumed not to return, though on a hydroxylated oxide it might, by taking a neighbouring OH's proton.", "the_inhibitor's_fate": {"Cu(111)": {"note": "These leave out a possible way of decomposing, which wasn't searched.", "r²SCAN+rVV10": ["stays", "stays", "stays"], "rev-vdW-DF2": ["stays but may not fill its layer", "stays but may not fill its layer", "stays but may not fill its layer"], "optB88-vdW": ["stays", "stays", "stays but may not fill its layer"]}, "ZrO₂": {"note": "These leave out its decomposition, which has no calculated rate.", "r²SCAN+rVV10": ["stays", "stays unless it decomposes", "stays unless it decomposes"], "rev-vdW-DF2": ["stays", "stays unless it decomposes", "stays unless it decomposes"], "optB88-vdW": ["stays", "stays", "stays unless it decomposes"], "HSE06-D3(BJ)": ["stays", "stays", "stays unless it decomposes"], "ωB97M-V": ["stays", "stays", "stays unless it decomposes"]}}, "log10_of_the_precursor's_uptake_on_Cu(111)_over_that_on_ZrO₂": {"without the inhibitor": {"r²SCAN+rVV10": ["-3.0 to 0.0", "-5.5 to 0.0", "-7.2 to 0.0"], "rev-vdW-DF2": ["-8.8 to 0.0", "-10.2 to 0.0", "-11.1 to -0.1"], "optB88-vdW": ["-8.1 to 0.0", "-9.6 to 0.0", "-10.6 to 0.0"], "spread": [5.8, 4.7, 3.9]}}, "at_250_C": {"the inhibitor": "By r²SCAN+rVV10, on Cu(111) the inhibitor stays, and on ZrO₂ it stays unless it decomposes. On Cu(111) the layer's form lasts only if the H that it loses is carried off. On Cu(111) the layer may decompose far sooner than calculated, by a scission that wasn't searched. On ZrO₂ no path was found for a loss by heat (BuPO₃H₂* → BuPO₃H₂), but its energy is only +2.3 eV, so heat may thin the layer. On ZrO₂ no rate is given for the layer's loss by heat.", "without the inhibitor": "By r²SCAN+rVV10, on Cu(111) the precursor is taken up by reacting (HfCl₄ → HfCl₃* + Cl*), at about 10^-1 s⁻¹, or at about 10^4 s⁻¹ if that product, which can fall back, is used up at once. On ZrO₂ the precursor binds by 3.5 eV and stays, and is assumed to be taken up at every collision, which is an upper limit, as any barrier on its way in is left out. On ZrO₂ the face has to rearrange to reach its bound state. Its calculated uptake is left undecided between the two by all 3 methods."}}, "run_times": {"about": "Measured hours of all the calculations that this pair draws on, most of which other records share. A card is a GPU.", "programs": ["dft", "dft", "PET-MAD-S 1.6.0", "dft-python", "simple-dftd3 1.7"], "r²SCAN+rVV10": {"core_hours": 1829.07, "card_hours": 0.19}, "rev-vdW-DF2": {"core_hours": 361.18}, "optB88-vdW": {"core_hours": 369.74}, "HSE06-D3(BJ)": {"core_hours": 192.27, "card_hours": 0.17}, "ωB97M-V": {"core_hours": 536.5, "card_hours": 0.46}, "searches, and other runs": {"core_hours": 1510.02, "card_hours": 0.33}}}